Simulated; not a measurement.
{"formula": "Rb2ScPuS4", "space_group": "P2/m", "property": "refractive index and optical absorption", "method": {"name": "r²SCAN+rVV10 by independent particles, moved to HSE06's gap, without excitons, local fields, phonons or spin–orbit coupling", "program": "dft", "known_error": "We have no test on magnets, and in our tests on 54 other crystals with direct gaps over 1.2 eV, it missed the refractive index measured below the gap by 3% on average."}, "notes": ["Spin–orbit coupling, which is left out, splits a partly filled f shell, and may change the gap and this spectrum markedly.", "The onsets share the error of HSE06's gap. We have no test on such magnets, and in our tests on four magnetic dioxides of actinides HSE06 missed the measured gap by 0.3 eV on average.", "The remaining notes are on the crystal's structure and ground state.", "A partly filled 5f shell has several states in r²SCAN, and a calculation can end in one that is up to 0.1 eV per atom above the lowest, with another gap and another ranking of the magnetic orders.", "r²SCAN puts the filled 5f levels of plutonium too high and the empty ones too low, so the real gap may be much wider than r²SCAN's.", "With spin–orbit coupling a gap in r²SCAN+rVV10 is usually too narrow, so it needn't be nearer the real one than the gap without.", "r²SCAN+rVV10 can choose the wrong magnetic order, or give one to a crystal that really has none."], "caution": "Some of these results are doubtful; see the notes after them.", "structure": {"cell": {"a": 6.959, "b": 3.984, "c": 7.9, "beta": 106.76}, "sites": [["Rb", "1a", 0, 0, 0], ["Rb", "1e", 0.5, 0.5, 0], ["Sc", "1f", 0, 0.5, 0.5], ["Pu", "1g", 0.5, 0, 0.5], ["S", "2m", 0.2141, 0, 0.6864], ["S", "2n", 0.2511, 0.5, 0.3077]], "relaxed_in": "r²SCAN+rVV10", "starting_structure": "a calculated one from the Alexandria database"}, "values": {"refractive_index_at_long_wavelengths": 2.23, "electronic_permittivity": 4.95, "refractive_index_at_589_nm": 2.4, "refractive_index_at_589_nm_by_polarisation": {"nearly perpendicular to the ab plane": 2.19, "along b": 2.48, "at 3° from a": 2.51}, "birefringence_at_long_wavelengths": 0.21, "birefringence_at_589_nm": 0.325, "abbe_number": null, "onset_of_direct_absorption_at_1_per_μm_eV": 2.3, "onset_above_band_gap_eV": 0.06, "onset_of_direct_absorption_at_10_per_μm_eV": 3.14, "direct_absorption_at_589_nm_per_μm": 0, "efficiency_of_an_ideal_solar_cell_0.5_μm_thick_by_direct_absorption_percent": 15.4}, "ground_state": {"method": "r²SCAN+rVV10", "program": "dft", "energy_above_hull_meV_per_atom": 19, "magnetic_order": "antiferromagnetic"}, "notes_on_the_results": {"notes": ["Every transition is moved up by 1.32 eV, which makes the least direct gap 2.25 eV, as in HSE06. That is also its band gap, to within 0.02 eV.", "The transition across r²SCAN+rVV10's least direct gap is forbidden or nearly so: its Kane energy 2|p|²/m is under 0.01 eV. The first transition at that point whose mean Kane energy is 1 eV or more lies 2.98 eV higher.", "Some polarisation reaches 1 per μm at 2.28 eV, and at 2.59 eV all of them do, a spread of 0.31 eV. The first polarisation lies along b and the last perpendicular to the ab plane, 90° apart. In between, the strongest absorption falls back to 1.9 per μm, at 2.42 eV.", "Up to 9 eV, the mean ε₂, smoothed by 0.1 eV, has peaks of 2.4 at 3.5 eV, 5.6 at 5.0 eV and 4.7 at 6.3 eV.", "The mean index rises by 0.1508 from 656 to 486 nm, for an Abbe number of 9.3, which doesn't count, since the crystal absorbs at or near those wavelengths.", "Sunlight (AM1.5G) offers 9.9 mA/cm² above the band gap of 2.24 eV, of which a film 500 nm thick on a mirror, with no reflection at its front, absorbs 8.6. With only the radiative loss of a perfect absorber with that gap, a film's efficiency would be 15.4%. That is as uncertain as the absorption near the edge.", "The shift exceeds the gap that it corrects, so the strength of the absorption near the edge is uncertain. Where that absorption is strong, the index is uncertain too, even at long wavelengths. In a magnet one shift for all transitions is crude, and those within an ion's own shell, which colour many such crystals, are missing. With Pu, spin–orbit coupling could lower the edge by anything from almost nothing to about 1.2 eV, and no value from this spectrum is corrected for that. If p, d or f levels of Pu form a band edge, spin–orbit coupling mixes them, which can brighten a weak or forbidden transition, though not one that parity forbids, and can shrink the spread between polarisations. r²SCAN+rVV10 misplaces the f levels of Pu, so the transitions from or to them are unreliable.", "The remaining notes are on the crystal's structure and ground state.", "The ground state's moments on plutonium are the spins alone, without the orbital moments that spin–orbit coupling brings. The real moments on plutonium, and their order, may be quite different, or they may vanish.", "The ground state's band edges weren't searched for again with spin–orbit coupling, so its gap with that may be too wide."]}, "run_times": {"this_property": ["HSE06 single point with band energies, 2 runs (32 atoms, 15 k-points, bands at 7 k-points, spin-polarised): 16 to 18 min each on 32 vCPUs (AMD EPYC).", "PBEsol+U single point, 2 runs (32 atoms, 4 k-points, spin-polarised): 21 to 33 s each on 4 vCPUs (Intel Xeon).", "PBEsol+U search for the lowest filling of the orbitals (32 atoms, 4 k-points, spin-polarised, light settings): 3.2 min on 4 vCPUs (Intel Xeon).", "r²SCAN+rVV10 single point with independent-particle optics, 2 runs (32 atoms, 50 k-points, spin-polarised): 4.2 min (1 k-point for the optics, 116 empty bands) and 58 min (219 empty bands, k·p interpolation between the k-points) on 16 vCPUs.", "Together these used 34 vCPU-hours."]}}